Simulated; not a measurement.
{"formula": "Ni3PtAl4", "space_group": "R3", "property": "plasma frequency and Fermi velocity", "method": {"name": "r²SCAN", "program": "The DFT code and BoltzTraP2 26.3.1", "known_error": "In our tests on 28 metals, its plasma frequencies missed the measured ones by 13% in the median and were mostly too high, most of all in the magnets Fe and FeSn, at 1.7 and 2.6 times the measured."}, "notes": ["BoltzTraP2 interpolated the bands from 342 irreducible k-points. The sums over the Fermi surface are at 300 K, without spin–orbit coupling. The plasma frequency is Drude's, unscreened. All electrons are taken to have one mean free path λ, which isn't calculated. Correlations that make electrons heavier are left out."], "values": {"plasma_frequency_eV": 2.59, "rms_fermi_velocity_1e5_m_per_s": 3.71, "resistivity_times_mean_free_path_1e-16_ohm_m2": 29.4, "lowest_plasma_frequency_eV": 2.56, "highest_plasma_frequency_eV": 2.64, "resistivity_times_mean_free_path_along_best_axis_1e-16_ohm_m2": 28.7, "resistivity_times_mean_free_path_along_worst_axis_1e-16_ohm_m2": 29.7}, "structure": {"cell": {"a": 6.586, "c": 8.118}, "sites": [["Ni", "9b", 0.029, 0.7671, 0], ["Pt", "3a", 0, 0, 0.5268], ["Al", "3a", 0, 0, 0.2193], ["Al", "9b", 0.1019, 0.4019, 0.4384]], "relaxed_in": "r²SCAN", "starting_structure": "a calculated one from the Open Quantum Materials Database"}, "ground_state": {"method": "r²SCAN", "program": "dft", "energy_above_hull_meV_per_atom": 28, "magnetic_order": "none"}, "notes_on_the_results": {"notes": ["The plasma frequency is 2.56 eV in the ab plane and 2.64 along c, with a root mean square of 2.59. On their own k-mesh, these sums have 0.24 states per eV and atom at the Fermi level.", "The resistivity times λ is 29.7 × 10⁻¹⁶ Ω m² in the ab plane and 28.7 along c, with a harmonic mean of 29.4."]}, "run_times": {"this_property": ["r²SCAN single point with band energies (8 atoms, 432 k-points, bands at 120 k-points): 19 s on 4 vCPUs (AMD EPYC).", "r²SCAN single point with band energies, 2 runs (8 atoms, 432 k-points): 11 s (bands at 342 k-points) and 12 s (bands at 320 k-points) on 16 vCPUs (AMD EPYC).", "BoltzTraP2, band interpolation and Boltzmann transport, 2 runs (8 atoms, 4 bands): 3 s (120 irreducible k-points) and 3 s (342 irreducible k-points) on 4 vCPUs (AMD EPYC).", "Together these used 7.8 vCPU-minutes."]}}